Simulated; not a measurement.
{"formula": "BaGeO3", "space_group": "P-62m", "property": "dielectric response", "method": {"name": "r²SCAN perturbation theory, at 0 K", "program": "dft", "known_error": "In our tests against measurements, in r²SCAN, electronic permittivities of main-group and closed-shell compounds were typically 4% too high (65 crystals), and static ones under 20 were 4% off (85, mostly measured at room temperature)."}, "notes": ["The indices and the reflectance, at normal incidence, hold well below the gap and above the vibrations, and the polarisability is by Clausius and Mossotti's relation. A single permittivity is a mean over directions, and the single index and the reflectance follow from the mean electronic permittivity. The principal indices are listed lowest first, and the birefringence is their spread.", "Tensors have x along a and y in the plane of a and b, and a Born tensor is that of the atom at its site's listed position, with a row for each direction of the field. An element's sites are numbered in the structure's order.", "The listed frequencies are harmonic, at Γ and transverse, with each degenerate set given once. Stability away from Γ wasn't calculated.", "The static permittivity is for a cell that keeps its shape, so it leaves out any part from a piezoelectric strain.", "The remaining notes are on the crystal's structure and ground state.", "The gap in r²SCAN is typically 20 to 30% too narrow, by our tests."], "caution": "The crystal's structure or ground state is in some doubt; see the notes after the results.", "values": {"static_permittivity": 8.93, "electronic_permittivity": 3.01, "ionic_permittivity": 5.92, "refractive_index": 1.74, "principal_refractive_indices": [1.701, 1.701, 1.802], "birefringence": 0.101, "reflectance_below_the_gap": 0.072, "electronic_polarisability_Å3_per_formula_unit": 8.63, "static_permittivity_tensor": [[8.16, 0, 0], [0, 8.16, 0], [0, 0, 10.5]], "electronic_permittivity_tensor": [[2.89, 0, 0], [0, 2.89, 0], [0, 0, 3.25]], "born_charges_e": [{"site": "Ba", "mean": 2.64, "tensor": [[2.85, 0, 0], [0, 2.17, 0], [0, 0, 2.89]]}, {"site": "Ge", "mean": 3.02, "tensor": [[2.97, 0, 0], [0, 2.78, 0], [0, 0, 3.31]]}, {"site": "O1", "mean": -1.86, "tensor": [[-1.25, 0, 0], [0, -2.72, 0], [0, 0, -1.6]]}, {"site": "O2", "mean": -1.9, "tensor": [[-1.95, 0, -0.61], [0, -1.45, 0], [-0.44, 0, -2.3]]}], "infrared_active_frequencies_cm-1": [96, 121, 132, 155, 187, 275, 318, 373, 495, 748, 799, 848], "permittivity_that_each_adds": [0.94, 1.33, 0.88, 0.7, 0.05, 0.82, 0.44, 0.17, 0.15, 0.22, 0.21, 0.02], "other_optical_frequencies_cm-1": [70, 78, 79, 102, 116, 120, 235, 249, 252, 303, 326, 348, 467, 763, 798, 813], "highest_polar_longitudinal_frequency_cm-1": 878}, "measured": ["Measured on BaGeO3 (hexagonal): refractive index 1.726 (at 589 nm, greatest principal value)."], "structure": {"cell": {"a": 7.327, "c": 5.81}, "sites": [["Ba", "3f", 0.3365, 0, 0], ["Ge", "3g", 0.7412, 0, 0.5], ["O", "3g", 0.229, 0, 0.5], ["O", "6i", 0.6428, 0, 0.2316]], "relaxed_in": "r²SCAN", "starting_structure": "a calculated one from the Alexandria database"}, "ground_state": {"method": "r²SCAN", "program": "dft", "energy_above_hull_meV_per_atom": 77, "magnetic_order": "none"}, "notes_on_the_results": {"notes": ["Of the 5.92 that the ions add to the mean permittivity, 1.33 comes from the vibration at 121 cm⁻¹ (kinetic energy 64% O, 24% Ba and 12% Ge), 0.94 from that at 96 cm⁻¹ (68% Ba and 23% Ge) and 0.88 from that at 132 cm⁻¹ (72% Ba, 16% Ge and 12% O). The polar vibrations' mean frequency, weighted by what each adds and taken over inverse squares, is 143 cm⁻¹.", "The lowest optical vibration's kinetic energy is 86% O and 12% Ba, and the highest one's 98% O.", "The remaining notes are on the crystal's structure and ground state.", "The crystal lies 77 meV per atom above another structure of this formula, one from OQMD in space group C2/c.", "Another structure of this formula, one from the Materials Project in space group P2_12_12_1, lies 62 meV per atom below the crystal."]}, "run_times": {"this_property": ["r²SCAN DFPT Γ-point phonons, permittivity and Born charges with their ground state (15 atoms, 4×4×4 k-mesh, further k-points of its own for the field's response): 54 s on 16 vCPUs (Intel Xeon)."]}}